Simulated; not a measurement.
{"formula": "Gd2GeO5", "space_group": "P2_1/c", "property": "effective masses", "method": {"name": "r²SCAN without spin–orbit coupling or phonons, as the bare bands' conductivity masses, averaged over each edge's carriers at 300 K", "program": "The DFT code and BoltzTraP2 26.3.1", "known_error": "We have no test on magnets, whose masses depend strongly on the functional."}, "notes": ["A carrier's mass is the harmonic mean over directions.", "The distance to the next band is the least at one k-point, among the states within 0.1 eV of the edge.", "Spin–orbit coupling on its heavy atoms can change the masses markedly.", "The moments are held in their order, which a real crystal may have lost at 300 K. Another order, even of nearly the same energy, can halve or double a heavy mass.", "The remaining notes are on the crystal's structure and ground state.", "The gap in r²SCAN is typically 20 to 30% too narrow, by our tests.", "r²SCAN can choose the wrong magnetic order, or give one to a crystal that really has none."], "caution": "The crystal's structure or ground state is in some doubt; see the notes after the results.", "values": {"electron_mass_mₑ": 0.61, "electron_masses_by_direction_mₑ": {"at 18° from the normal to the ab plane": 0.55, "along b": 0.62, "at 18° from a": 0.67}, "electron_density_of_states_mass_mₑ": 0.56, "effective_density_of_conduction_states_at_300_K_per_cm3": 1.1e+19, "conduction_bottom_at": "Γ", "distance_to_the_next_conduction_band_of_its_spin_eV": 0.18, "hole_mass_mₑ": 2.8, "hole_masses_by_direction_mₑ": {"at 5° from the normal to the ab plane": 1.1, "along b": 8.0, "at 5° from a": 15}, "hole_density_of_states_mass_mₑ": 3.6, "effective_density_of_valence_states_at_300_K_per_cm3": 1.7e+20, "valence_top_at": "Γ", "distance_to_the_next_valence_band_of_its_spin_eV": 0.01}, "structure": {"cell": {"a": 9.333, "b": 7.087, "c": 6.841, "beta": 104.98}, "sites": [["Gd", "4e", 0.0256, 0.127, 0.2313], ["Gd", "4e", 0.3671, 0.1356, 0.0446], ["Ge", "4e", 0.3018, 0.5911, 0.0232], ["O", "4e", 0.1099, 0.635, 0.9928], ["O", "4e", 0.1105, 0.1171, 0.9332], ["O", "4e", 0.2848, 0.0816, 0.3275], ["O", "4e", 0.3908, 0.7034, 0.494], ["O", "4e", 0.39, 0.0599, 0.7194]], "relaxed_in": "r²SCAN", "starting_structure": "a calculated one from the Materials Project"}, "ground_state": {"method": "r²SCAN", "program": "dft", "energy_above_hull_meV_per_atom": 0, "magnetic_order": "antiferromagnetic", "kind_of_order_is_decided_in_this_method": false}, "notes_on_the_results": {"notes": ["The remaining notes are on the crystal's structure and ground state.", "The magnetic order is undecided, since the lowest states are too close to rank with confidence."]}, "run_times": {"this_property": ["r²SCAN single point with band energies, 9 runs (32 atoms, 90 k-points, spin-polarised): from 2.6 min (bands at 42 k-points) to 7.2 min (bands at 160 k-points) on 16 vCPUs (AMD EPYC), summing to 45 min.", "BoltzTraP2, band interpolation and Boltzmann transport (32 atoms, 52 bands, 483 irreducible k-points): 15 s on 4 vCPUs (AMD EPYC).", "Together these used 12 vCPU-hours."]}}